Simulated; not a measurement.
{"formula": "YNi2B2C", "space_group": "I4/mmm", "property": "vacancy", "of": {"defect": "Ni vacancy", "charge": 0}, "method": {"name": "r²SCAN supercell, relaxed in a fixed cell", "program": "dft", "known_error": "In 25 pure metals the vacancy's energy was 0.3 eV from the measured one on average and up to 1.1 eV off; no alloy or metallic compound was checked, and of magnetic compounds only two oxides, whose O vacancies were 0.3 and 0.9 eV too high."}, "notes": ["It is in a supercell of 72 atoms that repeats every 10.0 Å.", "In the compound the chemical potential of Ni is at most its element's, and wherever it is lower, the vacancy costs less by as much."], "values": {"formation_energy_with_its_atom_put_in_its_element_eV": 2.16, "the_same_with_no_atom_moved_eV": 2.47, "element_as": "ferromagnetic fcc Ni (space group Fm-3m)", "change_of_net_moment_muB": 0.0}, "structure": {"cell": {"a": 3.519, "c": 10.404}, "sites": [["Y", "2a", 0, 0, 0], ["Ni", "4d", 0, 0.5, 0.25], ["B", "4e", 0, 0, 0.3565], ["C", "2b", 0, 0, 0.5]], "relaxed_in": "r²SCAN", "starting_structure": "a calculated one from the Materials Project"}, "ground_state": {"method": "r²SCAN", "program": "dft", "energy_above_hull_meV_per_atom": 0, "magnetic_order": "none"}, "notes_on_the_results": {"notes": ["Relaxing moves the nearest atoms: 4 B by 0.06 Å outwards on average; 4 Ni by 0.01 Å outwards on average.", "A learned potential (PET-OMat) gave DFT its first guess, and found no other low minimum by pushing the atoms around this vacancy."]}, "run_times": {"this_property": ["The learned potential PET-OMat, relaxations of a supercell with a vacancy (71 atoms, 1 defect position): 40 s on 16 vCPUs (AMD EPYC).", "r²SCAN relaxation in a fixed cell, 2 runs (3×3×3 k-mesh): 5.1 min (72 atoms, 4 steps) and 8.8 min (71 atoms, 5 steps) on 16 vCPUs.", "r²SCAN single point, 5 runs: from 29 s (6 atoms, 2,304 k-points) to 7.2 min (71 atoms, 192 k-points) on 16 vCPUs, summing to 20 min.", "r²SCAN single point (6 atoms, 324 k-points): 6 s on 4 vCPUs (Intel Xeon).", "Together these used 9.3 vCPU-hours.", "Its runs, timed or not, include those on the perfect crystal, but not any shared ones behind its element's energy."]}}